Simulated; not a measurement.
{"material": "A free film of polar orthorhombic (Pca2₁) Hf0.5Zr0.5O2 with (111) faces, 5 layers of cations thick, in a 1×2 cell, at its crystal's own lattice, with 1 × (O²⁻ added on the polarisation's positive face and O²⁻ taken off on its negative one) in the cell", "series": ["A free film of a compound in the phase polar orthorhombic (Pca2₁) with (111) faces, 5 layers of cations thick, in a 1×2 cell, at its crystal's own lattice, with 1 × (O²⁻ added on the polarisation's positive face and O²⁻ taken off on its negative one) in the cell. What changes is the compound.", "A free film of polar orthorhombic (Pca2₁) Hf0.5Zr0.5O2 with (111) faces, in a 1×2 cell, at its crystal's own lattice, with 1 × (O²⁻ added on the polarisation's positive face and O²⁻ taken off on its negative one) in the cell. What changes is the thickness.", "A free film of polar orthorhombic (Pca2₁) Hf0.5Zr0.5O2 with (111) faces, 5 layers of cations thick, in a 1×2 cell, at its crystal's own lattice. What changes is what cancels the polarisation's bound charge."], "method": "Plane-wave PAW DFT in VASP 6.6.1, with static nuclei and a 600 eV cutoff, on a neutral periodic film of Zr20Hf20O80 with 14 Å of vacuum and a dipole correction. It was cut from the crystal's r²SCAN+rVV10 structure (indexed on a cell of 5.248, 5.039 and 5.061 Å at 90.0°, 90.2° and 90.0°), with a face of 7.142 × 14.551 Å at 60.9°. Hf and Zr fill alternate planes, which cross the film. Energies are on a 1×1 k-mesh that is shifted off Γ. Levels are on a 2×1 one with Γ, which can miss a band's edge, and so are HSE06's energies, as differences from r²SCAN+rVV10's. One-shot HSE06 is HSE06's energy and levels on r²SCAN+rVV10's orbitals, without self-consistency. There is no vibrational energy, substrate or electrode. The learned potential PET-MAD, with an electrostatic term of ours, relaxed 738 arrangements of a face on 1 cut of the crystal, with the inside held, and then 30 whole films. It also relaxed 7 starts made from the forms that like films take at another thickness or strain, in a smaller cell or in a like compound, or from its own with Hf and Zr exchanged. With steps from PET-MAD, r²SCAN+rVV10 relaxed 6 structures, and this is the lowest that keeps the phase. The others ended +0.08, +0.22, +0.22, +0.39 and +0.41 eV from it. No larger cell was searched, and no other phase unless this film or a like one fell into it. Its cations were cut only as they can be in the face's smallest cell. Every atom was free, with no symmetry. The other functionals' values are single points on that structure and on its crystal's. By our own marks, a film keeps its phase if at most a twentieth of its middle layers' bonds break, as few are new, and as vectors they lie within 0.35 Å of the crystal's on average. A bond that moves by over 1.2 Å counts as broken.", "known_errors": ["We have no measured energy for this sort of ending.", "The crystals' ionisation energies in HSE06, one-shot or self-consistent, against 9 from photoemission on oxides and GaN: 7% off on average (our mark is 10%), and 3 are too large in size; the changes between them are 71% off (mark 50%), and 24 of 27 go the right way. This missed our marks.", "A search with twice the effort, from another seed, found a lower form, by over 0.02 J/m², in 3 of 34 films with an ending or moved ions that keep their phase. The largest gain was 0.09 J/m², or 8% of their mean surface energy.", "The records give the forms so found, but a film with no such start may have missed as much.", "In PBEsol, Quantum ESPRESSO's energies for each area differ from VASP's by 1.1% on average, in 82 of our bare films.", "On average over the 306 of our bare Hf0.5Zr0.5O2 films that had both, one-shot HSE06 differs from self-consistent HSE06 by 0.2% in the energy for each area, +0.05 eV (+0.6%) in the ionisation energy and +0.13 eV (+2.4%) in the gap."], "thickness_at_the_crystal's_density_nm": 1.47, "r²SCAN+rVV10_phase": "Of the 106 bonds that its middle has as cut, it has broken 0, and it has made 0 new. As vectors they lie 0.07 Å from the crystal's. The coordination there is 6.8. So it keeps its phase.", "energies": {"about": "The film's energy over that of its crystal, for the area of its two faces, so it's their mean.", "surface_energy_J_per_m2": {"r²SCAN+rVV10": 1.596, "r²SCAN": 1.349, "PBEsol": 1.282, "LDA": 1.533, "one-shot HSE06": 1.24, "spread_as_percent_of_the_main_value": 22}, "the_compound's_usual_phase": "monoclinic (P2₁/c)", "the_film's_energy_over_that_phase's_crystal_meV_per_cation": {"r²SCAN+rVV10": 490.9, "r²SCAN": 436.9, "PBEsol": 418.3, "LDA": 477.6, "one-shot HSE06": 417.5}, "its_own_crystal's_part_of_that_meV_per_cation": {"r²SCAN+rVV10": 38.7, "r²SCAN": 54.6, "PBEsol": 55.2, "LDA": 43.3, "one-shot HSE06": 66.1}, "energy_of_the_change_from_the_bare_film_eV": {"for": "each pair of charges", "r²SCAN+rVV10": -0.75, "r²SCAN": -0.727, "PBEsol": -0.776, "LDA": -0.649, "one-shot HSE06": -0.624, "methods_agree_on_the_sign": "yes"}}, "r²SCAN+rVV10_stress": {"about": "The film's stress beyond its crystal's, as the mean of its two faces. It's positive where a face would shrink, and x is along the cell's first axis.", "surface_stress_N_per_m": {"xx": 4.13, "yy": 3.75, "xy": -0.72}}, "r²SCAN+rVV10_polarisation": {"the_crystal's_bound_charge_by_formal_charges": "1.73 e on each face of the cell (31 μC/cm²), positive on the bottom", "opposite_charge_of_the_moved_ions_e": 2, "cations'_mean_shift_against_the_anions_along_x_y_and_the_normal_A": {"in_the_crystal": [0.204, -0.127, -0.16], "in_the_film's_middle": [0.214, -0.136, -0.181]}, "about_that_shift": "The film's is the crystal's, plus the mean change in each middle cation's offset from the centre of the 8 anions that are its nearest in the unstrained crystal. ", "that_shift_in_the_middle_along_the_crystal's_as_percent_of_it": 108}, "levels_eV": {"the_top's_vacuum_over_the_bottom's": {"r²SCAN+rVV10": -0.26, "r²SCAN": -0.26, "PBEsol": -0.22, "LDA": -0.22}, "about_the_edges": "Against the vacuum beside each face. The film's own edges are its last filled and first empty levels, wherever in the film they lie. The crystal's edges are those of the bulk, placed by the mean potential at the middle layers' cations, so they leave out surface states and confinement.", "the_film's_own_edges": {"r²SCAN+rVV10": {"top": {"ionisation_energy": 6.77, "electron_affinity": 2.56}, "bottom": {"ionisation_energy": 7.02, "electron_affinity": 2.82}, "gap": 4.2}, "one-shot HSE06": {"top": {"ionisation_energy": 7.5, "electron_affinity": 2.09}, "bottom": {"ionisation_energy": 7.76, "electron_affinity": 2.35}, "gap": 5.41}}, "the_crystal's_edges": {"r²SCAN+rVV10": {"top": {"ionisation_energy": 7.07, "electron_affinity": 2.52}, "bottom": {"ionisation_energy": 7.33, "electron_affinity": 2.78}, "gap": 4.55}, "one-shot HSE06": {"top": {"ionisation_energy": 7.82, "electron_affinity": 2.04}, "bottom": {"ionisation_energy": 8.08, "electron_affinity": 2.3}, "gap": 5.78}}, "change_in_the_crystal's_ionisation_energy_from_the_bare_film_as_the_faces'_mean": {"r²SCAN+rVV10": -0.11, "one-shot HSE06": -0.11, "methods_agree_on_the_sign": "yes"}}, "r²SCAN+rVV10_structure": {"about": "Coordinations are Hoppe's effective ones, with their weighted bond lengths. An anion's charge is Bader's, with its hydrogens'. A face's anions are those down to 1.2 Å under its outer layer of cations.", "space_group_within_0.05_A": "P1", "its_cut_leaves_two_like_faces": false, "the_crystal": {"coordination": 6.8, "bond_A": 2.139, "bader_charge_e": 2.67, "anions": ["8 O on 3 cations at 2.11 Å, -1.33 e", "8 O on 4 cations at 2.18 Å, -1.35 e"]}, "layers_of_cations_from_the_top": {"coordination": [5.6, 6.7, 6.8, 6.5, 5.5], "bond_A": [2.112, 2.138, 2.138, 2.137, 2.104], "bader_charge_e": [2.64, 2.68, 2.67, 2.66, 2.63]}, "spacings_between_them_A": [2.948, 2.95, 2.937, 2.998], "their_changes_from_the_crystal's_percent": [0.0, 0.0, -0.4, 1.7], "each_face's_anions_and_any_foreign_ones_inside": {"top": ["3 O on 2 cations at 2.01 Å, -1.28 e", "8 O on 3 cations at 2.16 Å, -1.34 e", "4 O on 4 cations at 2.18 Å, -1.34 e"], "bottom": ["4 O on 2 cations at 2.01 Å, -1.27 e", "7 O on 3 cations at 2.15 Å, -1.33 e", "3 O on 4 cations at 2.21 Å, -1.34 e"]}, "cell_A": [[7.142, 0.0, 0.0], [7.083, 12.71, 0.0], [0.0, 0.0, 28.2]], "fractional_positions": {"O": "0.2656 0.6328 0.7514; 0.7353 0.9906 0.7444; 0.7963 0.6742 0.7395; 0.3072 0.9409 0.7390; 0.7968 0.1728 0.7376; 0.2197 0.2436 0.7375; 0.7903 0.4409 0.7353; 0.2573 0.4301 0.7316; 0.1409 0.8291 0.7182; 0.6723 0.8446 0.6935; 0.6347 0.3449 0.6912; 0.1332 0.1027 0.6848; 0.5559 0.6251 0.6824; 0.1190 0.5961 0.6777; 0.5338 0.1291 0.6761; 0.9393 0.9815 0.6500; 0.9382 0.4773 0.6479; 0.4041 0.8231 0.6417; 0.3853 0.3216 0.6402; 0.9715 0.2813 0.6392; 0.9885 0.7742 0.6369; 0.4692 0.5010 0.6325; 0.4742 0.9959 0.6317; 0.7977 0.1726 0.6131; 0.8009 0.6704 0.6110; 0.3243 0.1808 0.5883; 0.3348 0.6813 0.5882; 0.7966 0.9302 0.5767; 0.7853 0.4316 0.5759; 0.1742 0.9787 0.5744; 0.1779 0.4762 0.5718; 0.5815 0.8201 0.5467; 0.5741 0.3191 0.5467; 0.0457 0.1742 0.5371; 0.0532 0.6747 0.5354; 0.6441 0.1148 0.5329; 0.6501 0.6129 0.5316; 0.1362 0.8393 0.5273; 0.1283 0.3404 0.5252; 0.4579 0.0138 0.5121; 0.4583 0.5135 0.5084; 0.9860 0.0245 0.4839; 0.9961 0.5232 0.4821; 0.4558 0.7714 0.4726; 0.4474 0.2704 0.4715; 0.8117 0.3237 0.4693; 0.8146 0.8216 0.4682; 0.2312 0.1633 0.4420; 0.2504 0.6595 0.4405; 0.3161 0.9615 0.4332; 0.6914 0.0189 0.4317; 0.7144 0.5163 0.4301; 0.3216 0.4532 0.4269; 0.7941 0.1786 0.4227; 0.8052 0.6795 0.4215; 0.0947 0.8587 0.4198; 0.1011 0.3582 0.4047; 0.6513 0.8595 0.3737; 0.6530 0.3571 0.3726; 0.1312 0.6097 0.3647; 0.0927 0.1339 0.3623; 0.4735 0.6814 0.3610; 0.4664 0.1670 0.3608; 0.2385 0.9188 0.3542; 0.8481 0.0157 0.3404; 0.8845 0.5245 0.3362; 0.3239 0.3667 0.3337; 0.0039 0.7972 0.3281; 0.5003 0.5251 0.3176; 0.4497 0.0183 0.3154; 0.9081 0.3222 0.2968; 0.7132 0.2136 0.2841; 0.4625 0.8169 0.2825; 0.8456 0.6959 0.2811; 0.3077 0.1928 0.2646; 0.3077 0.6974 0.2621; 0.0923 0.0262 0.2621; 0.2727 0.4729 0.2614; 0.7882 0.9484 0.2612; 0.8046 0.5214 0.2486", "Hf": "0.9815 0.0050 0.7176; 0.9432 0.5197 0.7150; 0.0022 0.7338 0.7130; 0.9492 0.2554 0.7119; 0.6475 0.3402 0.6136; 0.6686 0.8367 0.6126; 0.6524 0.5807 0.6100; 0.6507 0.0816 0.6086; 0.3206 0.1768 0.5089; 0.3260 0.6791 0.5081; 0.3100 0.9253 0.5056; 0.3163 0.4217 0.5034; 0.9584 0.2685 0.4048; 0.9971 0.5211 0.4032; 0.9844 0.0154 0.4025; 0.9764 0.7635 0.4003; 0.6876 0.8611 0.2994; 0.5663 0.3726 0.2990; 0.6120 0.1028 0.2922; 0.6130 0.6450 0.2907", "Zr": "0.4626 0.2649 0.7110; 0.4695 0.7778 0.7107; 0.4537 0.5127 0.7104; 0.4826 0.0077 0.7074; 0.1359 0.1095 0.6086; 0.1422 0.6080 0.6046; 0.1325 0.8535 0.6022; 0.1260 0.3534 0.6004; 0.8009 0.4530 0.5015; 0.8001 0.9499 0.4997; 0.7881 0.1921 0.4988; 0.7922 0.6949 0.4978; 0.4441 0.8017 0.4005; 0.4556 0.2875 0.3973; 0.4615 0.5383 0.3917; 0.4408 0.0380 0.3903; 0.1246 0.8948 0.2926; 0.1680 0.6239 0.2907; 0.0980 0.1490 0.2900; 0.0453 0.4164 0.2853"}}, "run_times": ["a crystal's r²SCAN+rVV10 relaxation in VASP, with steps from PET-MAD, 2 runs (12 atoms): 255 to 281 s each on 16 vCPUs (AMD EPYC, Intel Xeon).", "a search of the faces with the learned potential PET-MAD, 5 runs (60 to 120 atoms): 336 to 835 s each on 16 vCPUs (AMD EPYC, Intel Xeon).", "a film's r²SCAN+rVV10 relaxation in VASP, with steps from PET-MAD, 6 runs (120 atoms): 825 to 2,210 s each on 32 vCPUs (AMD EPYC, Intel Xeon).", "relaxations with the learned potential PET-MAD, 4 runs (60 to 120 atoms): 49 to 122 s each on 8 vCPUs (AMD EPYC, Intel Xeon).", "a film's single points in VASP, in r²SCAN+rVV10, r²SCAN, PBEsol and the LDA, with Bader's charges by critic2 (120 atoms): 2,799 s on 32 vCPUs (AMD EPYC).", "a film's one-shot HSE06 single point in VASP, after one in r²SCAN+rVV10 (120 atoms): 2,308 s on 32 vCPUs (AMD EPYC).", "a crystal's single points in VASP, in r²SCAN+rVV10, r²SCAN, PBEsol and the LDA, with Bader's charges by critic2, 2 runs (12 to 24 atoms): 248 to 515 s each on 8 vCPUs (AMD EPYC).", "a crystal's one-shot HSE06 single point in VASP, after one in r²SCAN+rVV10 (24 atoms): 359 s on 16 vCPUs (AMD EPYC).", "a crystal's single points in VASP, in r²SCAN+rVV10, r²SCAN, PBEsol and the LDA, with Bader's charges by critic2, 2 runs (12 atoms): 169 to 322 s each on 16 vCPUs (AMD EPYC).", "a crystal's one-shot HSE06 single point in VASP, after one in r²SCAN+rVV10, 3 runs (12 atoms): 174 to 248 s each on 8 vCPUs (AMD EPYC).", "a film's r²SCAN+rVV10 relaxation in VASP, with steps from PET-MAD, 3 runs (60 atoms): 711 to 950 s each on 16 vCPUs (AMD EPYC).", "a film's single points in VASP, in r²SCAN+rVV10, r²SCAN, PBEsol and the LDA, with Bader's charges by critic2 (60 atoms): 1,193 s on 16 vCPUs (AMD EPYC).", "a film's one-shot HSE06 single point in VASP, after one in r²SCAN+rVV10 (60 atoms): 1,183 s on 16 vCPUs (Intel Xeon)."]}